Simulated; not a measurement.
{"formula": "K3NaSn3Se8", "space_group": "P4/nbm", "property": "relaxed structure and ground state", "method": {"name": "LAK", "program": "VASP 6.6.1", "in_general": "The crystal is relaxed with density functional theory in VASP, a plane-wave PAW code, using LAK, a meta-GGA functional, with spin. DFT starts from a learned potential's guess (PET-MAD or PET-OMat) where that lies near the starting structure, and from the starting structure too where the guess goes far. A few collinear magnetic orders are tried wherever a moment survives, and the relaxation keeps the starting symmetry unless such an order lowers it. All this is at 0 K, for perfectly ordered crystals, without zero-point energy, spin–orbit coupling, a Hubbard U or long-range dispersion forces. VASP gives the energies, forces and stresses, and our own optimiser moves the atoms and the cell, with the stress corrected for the finite cutoff."}, "caution": "Some of these results are doubtful; see the notes after them.", "structure": {"origin_choice": 2, "cell": {"a": 8.283, "c": 13.888}, "sites": [["K", "2a", 0.25, 0.25, 0], ["K", "4g", 0.25, 0.25, 0.2754], ["Na", "2c", 0.75, 0.25, 0], ["Sn", "2d", 0.75, 0.25, 0.5], ["Sn", "4h", 0.75, 0.25, 0.2433], ["Se", "8m", 0.0704, 0.9296, 0.1436], ["Se", "8m", 0.0869, 0.9131, 0.6237]], "relaxed_in": "LAK", "starting_structure": "a measured one from the Crystallography Open Database", "before_relaxation": {"space_group": "P4/nbm", "origin_choice": 2, "cell": {"a": 8.121, "c": 13.672}, "sites": [["K", "2a", 0.25, 0.25, 0], ["K", "4g", 0.25, 0.25, 0.2773], ["Na", "2c", 0.75, 0.25, 0], ["Sn", "2d", 0.75, 0.25, 0.5], ["Sn", "4h", 0.75, 0.25, 0.2458], ["Se", "8m", 0.0689, 0.9311, 0.1473], ["Se", "8m", 0.0858, 0.9142, 0.622]]}}, "values": {"volume_Å3_per_atom": 31.76, "density_g_per_cm3": 3.93, "formation_energy_eV_per_atom": -0.899, "band_gap_eV": 2.01, "least_direct_gap_eV": 2.01, "magnetic_order": "none"}, "measured": ["Measured at an unlisted temperature: a = 8.121 Å and c = 13.672 Å (Chen et al., Acta Crystallographica C, 2000; COD 2011406). The relaxed volume is 5.7% larger. In the measured cell, the relaxed fractional coordinates put every atom within 0.06 Å of its measured place."], "notes_on_the_results": {"notes": ["Relaxed K₃NaSn₃Se₈: space group P4/nbm, 30 atoms in the primitive cell, 31.76 Å³ per atom, 3.93 g/cm³", "Neighbours: K1 has 8 Se at 3.64 Å. K2 has 8 Se (4 at 3.40 and 4 at 3.55 Å). Na has 4 Se at 2.90 Å [NaSe₄ tetrahedron, angles 93 to 118°]. Sn1 and Sn2 have 4 Se at 2.52 to 2.66 Å [SnSe₄ tetrahedron, angles 92 to 117°]. Se1 has 1 Sn at 2.52 Å, 1 Na at 2.90 Å and 4 K (2 at 3.55 and 2 at 3.64 Å). Se2 has 2 Sn at 2.57 and 2.66 Å (86° apart) and 2 K at 3.40 Å. The shortest Na–Sn distance is 3.38 Å, Sn–Sn 3.57 Å and K–K 3.82 Å.", "Formation energy: −0.899 eV per atom, from bcc K (space group Im-3m), bcc Na (space group Im-3m), grey Sn (space group Fd-3m) and trigonal Se (space group P3_121).", "Magnetism: no moments survive from a start with parallel spins.", "Band gap (LAK): 2.01 eV, direct, at Γ.", "With the PAW file Sn_sv_GW, LAK's forces can be rough on this run's grid, so the atoms' positions and the cell may be slightly off, and with them the gap and its edges' k-points."], "on_the_method": {"caveats": ["With the PAW file Sn_sv_GW, LAK's forces can be rough on this run's grid, so the atoms' positions and the cell may be slightly off, and with them the gap and its edges' k-points."]}}, "run_times": {"this_calculation": ["The learned potential PET-MAD, first guess at the structure, which DFT may not use (30 atoms): 18 s on 4 vCPUs (AMD EPYC).", "VASP, LAK single point, 2 runs (30 atoms): 11 min (36 k-points) and 13 min (8 k-points, spin-polarised, light settings) on 16 vCPUs (AMD EPYC).", "The learned potential PET-OMat, finite-difference Hessian to precondition DFT's relaxation (30 atoms): 10 s on 4 vCPUs (AMD EPYC).", "VASP, LAK relaxation (30 atoms, 8 k-points, 5 steps): 21 min on 16 vCPUs (AMD EPYC).", "VASP, LAK single point with band energies (30 atoms, 18 k-points, bands at 69 k-points): 44 min on 16 vCPUs (AMD EPYC).", "Together these used 24 vCPU-hours."]}}